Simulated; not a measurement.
{"formula": "CrTh2N3", "space_group": "Immm", "property": "plasma frequency and Fermi velocity", "method": {"name": "r²SCAN", "program": "The DFT code and BoltzTraP2 26.3.1", "known_error": "In our tests on 28 metals, its plasma frequencies missed the measured ones by 13% in the median and were mostly too high, most of all in the magnets Fe and FeSn, at 1.7 and 2.6 times the measured."}, "notes": ["BoltzTraP2 interpolated the bands from 950 irreducible k-points. The sums over the Fermi surface are at 300 K, without spin–orbit coupling. The plasma frequency is Drude's, unscreened. All electrons are taken to have one mean free path λ, which isn't calculated. Correlations that make electrons heavier are left out.", "These are the figures of the magnetic order that is given, and can change much with that order.", "The remaining notes are on the crystal's structure and ground state.", "r²SCAN can give a metal moments that are too large, or that the real one lacks, and can choose the wrong order."], "values": {"plasma_frequency_eV": 2.45, "rms_fermi_velocity_1e5_m_per_s": 5.26, "resistivity_times_mean_free_path_1e-16_ohm_m2": 43.6, "lowest_plasma_frequency_eV": 0.84, "highest_plasma_frequency_eV": 3.34, "resistivity_times_mean_free_path_along_best_axis_1e-16_ohm_m2": 25.0, "resistivity_times_mean_free_path_along_worst_axis_1e-16_ohm_m2": 292}, "structure": {"cell": {"a": 3.53, "b": 3.886, "c": 12.808}, "sites": [["Cr", "2a", 0, 0, 0], ["Th", "4i", 0, 0, 0.3563], ["N", "2d", 0.5, 0, 0.5], ["N", "4i", 0, 0, 0.1666]], "relaxed_in": "r²SCAN", "starting_structure": "a calculated one from the Materials Project"}, "ground_state": {"method": "r²SCAN", "program": "dft", "energy_above_hull_meV_per_atom": 0, "magnetic_order": "antiferromagnetic"}, "notes_on_the_results": {"notes": ["The plasma frequency is 3.34 eV along a, 2.49 along b and 0.84 along c, with a root mean square of 2.45.", "The resistivity times λ is 25.0 × 10⁻¹⁶ Ω m² along a, 39.5 along b and 292 along c, with a harmonic mean of 43.6."]}, "run_times": {"this_property": ["r²SCAN single point with band energies, 6 runs (12 atoms, 525 k-points, spin-polarised): from 25 s (bands at 138 k-points) to 43 s (bands at 475 k-points) on 16 vCPUs (AMD EPYC), summing to 3.4 min.", "BoltzTraP2, band interpolation and Boltzmann transport, 3 runs (12 atoms, 6 bands): from 3 s (138 irreducible k-points) to 6 s (950 irreducible k-points) on 4 vCPUs, summing to 12 s.", "Together these used 55 vCPU-minutes."]}}